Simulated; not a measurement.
{"formula": "GdN", "space_group": "Fm-3m", "property": "relaxed structure and ground state", "method": {"name": "revPBE", "program": "dft", "in_general": "The crystal is relaxed with density functional theory in a plane-wave PAW code, using revPBE, a GGA functional, with spin. DFT starts from a learned potential's guess (PET-MAD or PET-OMat) where that lies near the starting structure, and from the starting structure too where the guess goes far. A few collinear magnetic orders are tried wherever a moment survives, and the relaxation keeps the starting symmetry unless such an order lowers it. All this is at 0 K, for perfectly ordered crystals, without zero-point energy, spin–orbit coupling, a Hubbard U or long-range dispersion forces."}, "values": {"volume_Å3_per_atom": 15.74, "density_g_per_cm3": 9.03, "formation_energy_eV_per_atom": -1.417, "band_gap_eV": 0.0, "magnetic_order": "ferromagnetic", "net_spin_moment_μB_per_formula_unit": 7.0, "largest_atomic_spin_moment_μB": 6.87}, "structure": {"cell": {"a": 5.013}, "sites": [["Gd", "4a", 0, 0, 0], ["N", "4b", 0.5, 0.5, 0.5]], "relaxed_in": "revPBE", "starting_structure": "a measured one from the Crystallography Open Database", "before_relaxation": {"space_group": "Fm-3m", "cell": {"a": 4.999}, "sites": [["Gd", "4a", 0, 0, 0], ["N", "4b", 0.5, 0.5, 0.5]]}}, "measured": ["Measured at an unlisted temperature: a = 4.999 Å (Wyckoff, Crystal Structures, volume 1, 1963; COD 9008638). The relaxed volume is 0.8% larger."], "notes_on_the_results": {"notes": ["Relaxed GdN: space group Fm-3m, 2 atoms in the primitive cell, 15.74 Å³ per atom, 9.03 g/cm³", "Neighbours: Gd has 6 N at 2.51 Å and 12 Gd at 3.54 Å [GdN₆ octahedron]. N has 6 Gd at 2.51 Å.", "Formation energy: −1.417 eV per atom, from ferromagnetic hcp Gd (space group P6_3/mmc) and N₂ molecules.", "Magnetism: ferromagnetic, with a net moment of 7.00 μB per formula unit (μ₀M = 2.591 T). The pairs that N bridges at over 140° are Gd–N–Gd at 5.01 Å (180°). The moments within atomic spheres, whose radii are about 0.4 of each atom's shortest bond and so grow with it, are Gd 6.87, N −0.10 μB.", "This is the lowest state found from five collinear starts. On the structure relaxed from parallel spins, rougher runs with fewer k-points give the states these energies in meV per Gd, by the share of Gd–Gd pairs that are opposed: parallel, 0; 1/3 at 3.54 Å and 1/3 at 5.01 Å, +4.7; 2/3 at 3.54 Å and none at 5.01 Å, +5.5; 2/3 at 3.54 Å and 1/3 at 5.01 Å, +7.2; half at 3.54 Å and all at 5.01 Å, +7.9. With each relaxed and with the full k-points, the best other state of short period lies 4.8 meV per Gd higher. An order that turns over less often, as with two layers up and two down, or unevenly, as with one spin in four, lies closer to parallel spins, at +4.1 meV per Gd with the full k-points, but isn't counted as the best other state.", "Band gap (revPBE): none, as the valence and conduction bands overlap, by at least 0.50 eV. The density of states at the Fermi level, averaged over about 0.1 eV, is 0.04 per eV per atom. Its spin polarisation is 100%, in favour of the majority spin. It is a half-metal: the minority spin has a gap of 1.15 eV, with the Fermi level 0.90 eV above the gap's lower edge."]}, "run_times": {"this_calculation": ["revPBE single point, 6 runs (spin-polarised): from 1 s (2 atoms, 7×7×7 k-mesh) to 7 s (8 atoms, 432 k-points, light settings) on 4 vCPUs (AMD EPYC), summing to 24 s.", "revPBE single point (8 atoms, 2,048 k-points, spin-polarised): 29 s on 16 vCPUs (Intel Xeon).", "revPBE relaxation, 3 runs (2 atoms, spin-polarised): from 10 s (14×14×14 k-mesh, 5 steps) to 15 s (8,192 k-points, 4 steps) on 4 vCPUs (AMD EPYC), summing to 37 s.", "revPBE relaxation, 2 runs (spin-polarised, 5 steps): 26 s (4 atoms, 4,096 k-points) and 52 s (8 atoms, 2,048 k-points) on 16 vCPUs (AMD EPYC).", "revPBE single point with band energies, 5 runs (2 atoms, 8,192 k-points, spin-polarised): from 6 s (bands at 8 k-points) to 10 s (bands at 693 k-points) on 4 vCPUs (AMD EPYC), summing to 35 s.", "Together these used 35 vCPU-minutes."]}}